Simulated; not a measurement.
{"material": "amorphous Nb₀.₇Mg₀.₃O₂.₀₅ on 4H-SiC", "family": "amorphous insulators on GaN and silicon carbide", "design": {"channel": "4H-SiC", "host": "Nb", "guest": "Mg", "share": 0.3, "nitrogen": 0}, "what": "one periodic stack of amorphous Nb₀.₇Mg₀.₃O₂.₀₅ and 4H-SiC(0001), with two interfaces", "formula": "Mg9Nb22C120H24O76Si120", "method": "Quenched from the melt with the learned potential PET-MAD, and partly relaxed in r²SCAN with the channel's inner planes held. The barriers use this stack's line-up, HSE06 edges for the channel, and dielectric-dependent PBE0 edges for the vibrating glass. The channel is two mirrored halves, whose backs are capped with hydrogen and face each other across a gap.", "check_against_measurements": {"summary": "Barriers for holes were compared with 18 photoemission values from three groups, mostly of simple oxides on GaN. A change of insulator within one group's values was 0.63 eV off, against 1.03 eV for predicting no change, but among the metal oxides alone it was hardly better than predicting no change. Barriers for electrons failed the same check (1.6 eV off, no better than no change), and oxynitrides, the interface's own dipole and the other properties are unchecked.", "properties": {"barrier for holes": {"bar": "missed, with an error in a change of 0.63 eV, where 0.5 was allowed and predicting no change gives 1.03", "least_change_taken_as_resolved": "0.65 eV"}}, "failed": {"barrier for electrons": "an error in a change of 1.63 eV, against a bar of 0.50 and 1.60 for predicting no change"}}, "known_limit": "Against 12 measured cases on GaN and SiC, ten of this method's conduction edges were within about 0.8 eV, as often high as low. MgO's was about 3 eV too low, and that of an oxide of Al and Ti 1.5 eV too high. So a change in the barrier for electrons between insulators was no better than predicting none.", "caveats": ["By our own rule, a cell is partly crystallised if its cations' strongest Bragg peak is over half a perfect crystal's. Glassy ones have 0.15 to 0.4 of it, and some lie between.", "The hybrid's gaps of these glasses can miss those of real films by about 2 eV either way. Silica's is 9.9 eV against a measured 8.9 (Afanas'ev and Stesmans, 2000), and MgO's barriers on GaN are 2.3 eV for holes and 0.1 for electrons, against a measured 1.2 and 2.8 (Supardan and colleagues, 2019)."], "quench_ps": 14.7, "partly_crystallised": false, "strongest_bragg_peak_of_the_cations": 0.35, "barriers_ev": {"electrons": -0.127, "holes": 2.534}, "r2scan_gap_at_one_k_point_ev": 1.713, "largest_force_left_ev_angstrom": 0.083, "structure_from_learned_potential": {"lattice_angstrom": [[9.228, 5.328, 0.0], [-9.228, 5.328, 0.0], [0.0, 0.0, 46.313]], "sites_fractional": [["Si", 0.0004, 0.5021, 0.5907], ["Si", 0.165, 0.8348, 0.5915], ["Si", 0.0018, 0.0012, 0.5914], ["Si", 0.1615, 0.3315, 0.5934], ["Si", 0.332, 0.6707, 0.5915], ["Si", 0.3335, 0.1717, 0.594], ["Si", 0.5036, 0.5034, 0.5923], ["Si", 0.665, 0.8345, 0.5915], ["Si", 0.5007, 0.0034, 0.5911], ["Si", 0.6655, 0.3343, 0.5912], ["Si", 0.834, 0.6695, 0.5911], ["Si", 0.8337, 0.1702, 0.5924], ["C", 0.1664, 0.6691, 0.5776], ["C", 0.3329, 0.0026, 0.5792], ["C", 0.1665, 0.1693, 0.5786], ["C", 0.3321, 0.5008, 0.5803], ["C", 0.4994, 0.8354, 0.578], ["C", 0.5001, 0.3361, 0.5783], ["C", 0.6676, 0.67, 0.5777], ["C", 0.8332, 0.0021, 0.5792], ["C", 0.6671, 0.168, 0.5779], ["C", 0.8331, 0.5018, 0.5783], ["C", 0.0001, 0.8345, 0.5775], ["C", 0.999, 0.3346, 0.578], ["Si", 0.1667, 0.6672, 0.5371], ["Si", 0.3331, 0.0007, 0.5379], ["Si", 0.1669, 0.1674, 0.5379], ["Si", 0.3328, 0.4996, 0.5382], ["Si", 0.4998, 0.8336, 0.5373], ["Si", 0.4996, 0.3336, 0.5377], ["Si", 0.6668, 0.6672, 0.5373], ["Si", 0.8334, 0.0005, 0.5378], ["Si", 0.6668, 0.1668, 0.5373], ["Si", 0.8331, 0.5002, 0.5374], ["Si", 0.0001, 0.8336, 0.5371], ["Si", 0.9998, 0.3331, 0.5375], ["C", 0.1667, 0.5, 0.5239], ["C", 0.3333, 0.8333, 0.5239], ["C", 0.1667, 1.0, 0.5239], ["C", 0.3333, 0.3333, 0.5239], ["C", 0.5, 0.6667, 0.5239], ["C", 0.5, 0.1667, 0.5239], ["C", 0.6667, 0.5, 0.5239], ["C", 0.8333, 0.8333, 0.5239], ["C", 0.6667, 1.0, 0.5239], ["C", 0.8333, 0.3333, 0.5239], ["C", 0.0, 0.6667, 0.5239], ["C", 0.0, 0.1667, 0.5239], ["Si", 0.1667, 0.5, 0.483], ["Si", 0.3333, 0.8333, 0.483], ["Si", 0.1667, 1.0, 0.483], ["Si", 0.3333, 0.3333, 0.483], ["Si", 0.5, 0.6667, 0.483], ["Si", 0.5, 0.1667, 0.483], ["Si", 0.6667, 0.5, 0.483], ["Si", 0.8333, 0.8333, 0.483], ["Si", 0.6667, 1.0, 0.483], ["Si", 0.8333, 0.3333, 0.483], ["Si", 0.0, 0.6667, 0.483], ["Si", 0.0, 0.1667, 0.483], ["C", 0.1667, 0.6667, 0.4694], ["C", 0.3333, 0.0, 0.4694], ["C", 0.1667, 0.1667, 0.4694], ["C", 0.3333, 0.5, 0.4694], ["C", 0.5, 0.8333, 0.4694], ["C", 0.5, 0.3333, 0.4694], ["C", 0.6667, 0.6667, 0.4694], ["C", 0.8333, 0.0, 0.4694], ["C", 0.6667, 0.1667, 0.4694], ["C", 0.8333, 0.5, 0.4694], ["C", 0.0, 0.8333, 0.4694], ["C", 0.0, 0.3333, 0.4694], ["Si", 0.1667, 0.6667, 0.4286], ["Si", 0.3333, 0.0, 0.4286], ["Si", 0.1667, 0.1667, 0.4286], ["Si", 0.3333, 0.5, 0.4286], ["Si", 0.5, 0.8333, 0.4286], ["Si", 0.5, 0.3333, 0.4286], ["Si", 0.6667, 0.6667, 0.4286], ["Si", 0.8333, 0.0, 0.4286], ["Si", 0.6667, 0.1667, 0.4286], ["Si", 0.8333, 0.5, 0.4286], ["Si", 0.0, 0.8333, 0.4286], ["Si", 0.0, 0.3333, 0.4286], ["C", 1.0, 0.5, 0.4151], ["C", 0.1667, 0.8333, 0.4151], ["C", 0.0, 0.0, 0.4151], ["C", 0.1667, 0.3333, 0.4151], ["C", 0.3333, 0.6667, 0.4151], ["C", 0.3333, 0.1667, 0.4151], ["C", 0.5, 0.5, 0.4151], ["C", 0.6667, 0.8333, 0.4151], ["C", 0.5, 1.0, 0.4151], ["C", 0.6667, 0.3333, 0.4151], ["C", 0.8333, 0.6667, 0.4151], ["C", 0.8333, 0.1667, 0.4151], ["Si", 1.0, 0.5, 0.3743], ["Si", 0.1667, 0.8333, 0.3743], ["Si", 0.0, 0.0, 0.3743], ["Si", 0.1667, 0.3333, 0.3743], ["Si", 0.3333, 0.6667, 0.3743], ["Si", 0.3333, 0.1667, 0.3743], ["Si", 0.5, 0.5, 0.3743], ["Si", 0.6667, 0.8333, 0.3743], ["Si", 0.5, 1.0, 0.3743], ["Si", 0.6667, 0.3333, 0.3743], ["Si", 0.8333, 0.6667, 0.3743], ["Si", 0.8333, 0.1667, 0.3743], ["C", 0.1667, 0.6667, 0.3606], ["C", 0.3333, 0.0, 0.3606], ["C", 0.1667, 0.1667, 0.3606], ["C", 0.3333, 0.5, 0.3606], ["C", 0.5, 0.8333, 0.3606], ["C", 0.5, 0.3333, 0.3606], ["C", 0.6667, 0.6667, 0.3606], ["C", 0.8333, 0.0, 0.3606], ["C", 0.6667, 0.1667, 0.3606], ["C", 0.8333, 0.5, 0.3606], ["C", 0.0, 0.8333, 0.3606], ["C", 0.0, 0.3333, 0.3606], ["H", 0.1667, 0.6667, 0.3375], ["H", 0.3333, 0.0, 0.3375], ["H", 0.1667, 0.1667, 0.3375], ["H", 0.3333, 0.5, 0.3375], ["H", 0.5, 0.8333, 0.3375], ["H", 0.5, 0.3333, 0.3375], ["H", 0.6667, 0.6667, 0.3375], ["H", 0.8333, 0.0, 0.3375], ["H", 0.6667, 0.1667, 0.3375], ["H", 0.8333, 0.5, 0.3375], ["H", 0.0, 0.8333, 0.3375], ["H", 0.0, 0.3333, 0.3375], ["Si", 0.0007, 0.4998, 0.0008], ["Si", 0.1685, 0.8371, 0.0007], ["Si", 0.9955, 0.9976, 0.0008], ["Si", 0.1661, 0.3356, 0.0], ["Si", 0.338, 0.6725, 0.0005], ["Si", 0.3351, 0.1708, 0.9976], ["Si", 0.5029, 0.5023, 0.998], ["Si", 0.6719, 0.8371, 0.9995], ["Si", 0.5055, 0.0042, 0.0009], ["Si", 0.669, 0.3358, 0.0007], ["Si", 0.8387, 0.6671, 1.0], ["Si", 0.8366, 0.1716, 0.0013], ["C", 0.1685, 0.6691, 0.0131], ["C", 0.3366, 0.0043, 0.0125], ["C", 0.1666, 0.1667, 0.0121], ["C", 0.3353, 0.5026, 0.0125], ["C", 0.505, 0.8368, 0.014], ["C", 0.4997, 0.3343, 0.0131], ["C", 0.6711, 0.6697, 0.0126], ["C", 0.8337, 0.0028, 0.0142], ["C", 0.6689, 0.1695, 0.0144], ["C", 0.8359, 0.5017, 0.0142], ["C", 0.0014, 0.8346, 0.0142], ["C", 0.0024, 0.336, 0.0149], ["Si", 0.1669, 0.6669, 0.0543], ["Si", 0.3341, 0.0014, 0.0539], ["Si", 0.167, 0.1668, 0.0538], ["Si", 0.3339, 0.5004, 0.0538], ["Si", 0.5013, 0.8339, 0.0545], ["Si", 0.4994, 0.3332, 0.0538], ["Si", 0.6673, 0.667, 0.0537], ["Si", 0.8331, 0.0002, 0.0546], ["Si", 0.6669, 0.1671, 0.0547], ["Si", 0.8336, 0.5003, 0.0546], ["Si", 0.9999, 0.8333, 0.0546], ["Si", 0.0004, 0.3338, 0.0549], ["C", 0.1667, 0.5, 0.0678], ["C", 0.3333, 0.8333, 0.0678], ["C", 0.1667, 1.0, 0.0678], ["C", 0.3333, 0.3333, 0.0678], ["C", 0.5, 0.6667, 0.0678], ["C", 0.5, 0.1667, 0.0678], ["C", 0.6667, 0.5, 0.0678], ["C", 0.8333, 0.8333, 0.0678], ["C", 0.6667, 1.0, 0.0678], ["C", 0.8333, 0.3333, 0.0678], ["C", 0.0, 0.6667, 0.0678], ["C", 0.0, 0.1667, 0.0678], ["Si", 0.1667, 0.5, 0.1087], ["Si", 0.3333, 0.8333, 0.1087], ["Si", 0.1667, 1.0, 0.1087], ["Si", 0.3333, 0.3333, 0.1087], ["Si", 0.5, 0.6667, 0.1087], ["Si", 0.5, 0.1667, 0.1087], ["Si", 0.6667, 0.5, 0.1087], ["Si", 0.8333, 0.8333, 0.1087], ["Si", 0.6667, 1.0, 0.1087], ["Si", 0.8333, 0.3333, 0.1087], ["Si", 0.0, 0.6667, 0.1087], ["Si", 0.0, 0.1667, 0.1087], ["C", 0.1667, 0.6667, 0.1223], ["C", 0.3333, 0.0, 0.1223], ["C", 0.1667, 0.1667, 0.1223], ["C", 0.3333, 0.5, 0.1223], ["C", 0.5, 0.8333, 0.1223], ["C", 0.5, 0.3333, 0.1223], ["C", 0.6667, 0.6667, 0.1223], ["C", 0.8333, 0.0, 0.1223], ["C", 0.6667, 0.1667, 0.1223], ["C", 0.8333, 0.5, 0.1223], ["C", 0.0, 0.8333, 0.1223], ["C", 0.0, 0.3333, 0.1223], ["Si", 0.1667, 0.6667, 0.1631], ["Si", 0.3333, 0.0, 0.1631], ["Si", 0.1667, 0.1667, 0.1631], ["Si", 0.3333, 0.5, 0.1631], ["Si", 0.5, 0.8333, 0.1631], ["Si", 0.5, 0.3333, 0.1631], ["Si", 0.6667, 0.6667, 0.1631], ["Si", 0.8333, 0.0, 0.1631], ["Si", 0.6667, 0.1667, 0.1631], ["Si", 0.8333, 0.5, 0.1631], ["Si", 0.0, 0.8333, 0.1631], ["Si", 0.0, 0.3333, 0.1631], ["C", 1.0, 0.5, 0.1766], ["C", 0.1667, 0.8333, 0.1766], ["C", 0.0, 0.0, 0.1766], ["C", 0.1667, 0.3333, 0.1766], ["C", 0.3333, 0.6667, 0.1766], ["C", 0.3333, 0.1667, 0.1766], ["C", 0.5, 0.5, 0.1766], ["C", 0.6667, 0.8333, 0.1766], ["C", 0.5, 1.0, 0.1766], ["C", 0.6667, 0.3333, 0.1766], ["C", 0.8333, 0.6667, 0.1766], ["C", 0.8333, 0.1667, 0.1766], ["Si", 1.0, 0.5, 0.2175], ["Si", 0.1667, 0.8333, 0.2175], ["Si", 0.0, 0.0, 0.2175], ["Si", 0.1667, 0.3333, 0.2175], ["Si", 0.3333, 0.6667, 0.2175], ["Si", 0.3333, 0.1667, 0.2175], ["Si", 0.5, 0.5, 0.2175], ["Si", 0.6667, 0.8333, 0.2175], ["Si", 0.5, 1.0, 0.2175], ["Si", 0.6667, 0.3333, 0.2175], ["Si", 0.8333, 0.6667, 0.2175], ["Si", 0.8333, 0.1667, 0.2175], ["C", 0.1667, 0.6667, 0.2311], ["C", 0.3333, 0.0, 0.2311], ["C", 0.1667, 0.1667, 0.2311], ["C", 0.3333, 0.5, 0.2311], ["C", 0.5, 0.8333, 0.2311], ["C", 0.5, 0.3333, 0.2311], ["C", 0.6667, 0.6667, 0.2311], ["C", 0.8333, 0.0, 0.2311], ["C", 0.6667, 0.1667, 0.2311], ["C", 0.8333, 0.5, 0.2311], ["C", 0.0, 0.8333, 0.2311], ["C", 0.0, 0.3333, 0.2311], ["H", 0.1667, 0.6667, 0.2542], ["H", 0.3333, 0.0, 0.2542], ["H", 0.1667, 0.1667, 0.2542], ["H", 0.3333, 0.5, 0.2542], ["H", 0.5, 0.8333, 0.2542], ["H", 0.5, 0.3333, 0.2542], ["H", 0.6667, 0.6667, 0.2542], ["H", 0.8333, 0.0, 0.2542], ["H", 0.6667, 0.1667, 0.2542], ["H", 0.8333, 0.5, 0.2542], ["H", 0.0, 0.8333, 0.2542], ["H", 0.0, 0.3333, 0.2542], ["Nb", 0.8391, 0.1515, 0.885], ["O", 0.8333, 0.6759, 0.6267], ["O", 0.4161, 0.5155, 0.8079], ["O", 0.1492, 0.8212, 0.6272], ["O", 0.3628, 0.6399, 0.7181], ["Nb", 0.033, 0.8846, 0.6575], ["O", 0.0583, 0.9775, 0.9186], ["O", 0.0015, 0.4864, 0.9652], ["O", 0.827, 0.4191, 0.8335], ["Nb", 0.9915, 0.2939, 0.6588], ["O", 0.5013, 0.3196, 0.8473], ["O", 0.6285, 0.4913, 0.7983], ["O", 0.8481, 0.8234, 0.6732], ["O", 0.3148, 0.0625, 0.8982], ["Nb", 0.4581, 0.5521, 0.7051], ["O", 0.4765, 0.6775, 0.9162], ["O", 0.8687, 0.0897, 0.8142], ["O", 0.3109, 0.3623, 0.9033], ["O", 0.6959, 0.1408, 0.8613], ["O", 0.1648, 0.0257, 0.6789], ["O", 0.1295, 0.6171, 0.747], ["O", 0.1219, 0.4897, 0.6748], ["O", 0.666, 0.3246, 0.6262], ["Nb", 0.5038, 0.8519, 0.655], ["O", 0.0894, 0.8316, 0.8562], ["O", 0.8424, 0.1835, 0.9662], ["O", 0.8379, 0.2925, 0.9143], ["O", 0.0134, 0.5103, 0.6261], ["Nb", 0.8784, 0.2854, 0.8246], ["Mg", 0.667, 0.496, 0.9446], ["Nb", 0.2562, 0.0676, 0.7543], ["Nb", 0.0137, 0.3523, 0.9392], ["O", 0.5217, 0.0092, 0.9652], ["Nb", 0.5481, 0.5009, 0.8373], ["O", 0.0868, 0.7398, 0.9079], ["Nb", 0.6465, 0.1988, 0.6576], ["O", 0.5121, 0.5028, 0.9637], ["O", 0.3668, 0.9656, 0.8473], ["Mg", 0.336, 0.2173, 0.6682], ["O", 0.4354, 0.5711, 0.8587], ["Mg", 0.8245, 0.5785, 0.8152], ["O", 0.5157, 0.0071, 0.6271], ["Mg", 0.3912, 0.6833, 0.8252], ["O", 0.0959, 0.0693, 0.7428], ["O", 0.1353, 0.32, 0.6286], ["Mg", 0.5451, 0.1606, 0.8391], ["O", 0.3293, 0.6937, 0.627], ["Mg", 0.6795, 0.1858, 0.9434], ["O", 0.6781, 0.166, 0.804], ["Nb", 0.1123, 0.4493, 0.7593], ["Nb", 0.7067, 0.0053, 0.7907], ["O", 0.9881, 0.7393, 0.8], ["O", 0.5146, 0.2093, 0.6788], ["O", 0.2392, 0.7188, 0.8112], ["O", 0.6329, 0.5404, 0.6838], ["Mg", 0.8866, 0.8128, 0.8729], ["Nb", 0.1467, 0.6516, 0.6545], ["O", 0.6777, 0.3389, 0.9659], ["Nb", 0.2661, 0.8646, 0.8803], ["O", 0.359, 0.7057, 0.9655], ["O", 0.989, 0.3061, 0.7368], ["Mg", 0.2691, 0.7613, 0.7199], ["Nb", 0.4984, 0.8444, 0.9392], ["O", 0.2944, 0.9464, 0.734], ["O", 0.336, 0.1793, 0.628], ["O", 0.6229, 0.0106, 0.6757], ["O", 0.3934, 0.8836, 0.9139], ["O", 0.3278, 0.1726, 0.9616], ["O", 0.9826, 0.2855, 0.8597], ["O", 0.1454, 0.4856, 0.9126], ["O", 0.6477, 0.8248, 0.6273], ["O", 0.6891, 0.9988, 0.9208], ["O", 0.8474, 0.9751, 0.8832], ["O", 0.0211, 0.3944, 0.7972], ["O", 0.5645, 0.5687, 0.7413], ["O", 0.0074, 0.9896, 0.6263], ["O", 0.5466, 0.3241, 0.9178], ["O", 0.5341, 0.7037, 0.6733], ["Nb", 0.4646, 0.45, 0.7717], ["O", 0.5302, 0.5228, 0.6271], ["Nb", 0.6809, 0.6605, 0.6537], ["O", 0.3342, 0.371, 0.6933], ["O", 0.0448, 0.7147, 0.6759], ["Nb", 0.328, 0.5488, 0.8938], ["O", 0.9787, 0.166, 0.9209], ["O", 0.8263, 0.3102, 0.6745], ["O", 0.8534, 0.6597, 0.9643], ["O", 0.1493, 0.3359, 0.9648], ["Mg", 0.9405, 0.1065, 0.7274], ["Nb", 0.0171, 0.8056, 0.9362], ["O", 0.8173, 0.767, 0.9178], ["O", 0.329, 0.7958, 0.676], ["O", 0.7385, 0.6417, 0.8486], ["Nb", 0.8529, 0.9587, 0.9306], ["O", 0.2465, 0.0098, 0.7937], ["O", 0.8355, 0.1803, 0.628], ["O", 0.5653, 0.8348, 0.806], ["O", 0.9823, 0.1668, 0.6844], ["O", 0.9623, 0.9673, 0.966], ["O", 0.7668, 0.0045, 0.754], ["Nb", 0.1645, 0.8362, 0.8163], ["O", 0.4178, 0.2621, 0.7601], ["Nb", 0.3539, 0.2217, 0.9206], ["O", 0.2812, 0.4275, 0.7603], ["O", 0.6771, 0.8507, 0.9633], ["O", 0.2887, 0.6972, 0.8727], ["O", 0.1577, 0.8417, 0.9655]]}, "structure_after_r2scan": {"lattice_angstrom": [[9.228, 5.328, 0.0], [-9.228, 5.328, 0.0], [0.0, 0.0, 46.313]], "sites_fractional": [["Si", 0.9998, 0.5002, 0.5904], ["Si", 0.1642, 0.8331, 0.5913], ["Si", 0.0017, 0.9997, 0.5912], ["Si", 0.1611, 0.3299, 0.593], ["Si", 0.3315, 0.6695, 0.5913], ["Si", 0.333, 0.1698, 0.5935], ["Si", 0.5032, 0.5015, 0.5922], ["Si", 0.6641, 0.8326, 0.5916], ["Si", 0.5002, 0.0016, 0.5911], ["Si", 0.6647, 0.3321, 0.591], ["Si", 0.8333, 0.6681, 0.591], ["Si", 0.833, 0.1687, 0.5921], ["C", 0.1658, 0.6676, 0.5775], ["C", 0.3326, 0.0009, 0.5791], ["C", 0.1661, 0.1678, 0.5784], ["C", 0.332, 0.4998, 0.5803], ["C", 0.4992, 0.8342, 0.578], ["C", 0.4997, 0.3346, 0.5782], ["C", 0.667, 0.6685, 0.5777], ["C", 0.8327, 0.0004, 0.5793], ["C", 0.6664, 0.1664, 0.5778], ["C", 0.8325, 0.5004, 0.5784], ["C", 0.9995, 0.833, 0.5774], ["C", 0.9986, 0.3333, 0.5779], ["Si", 0.1666, 0.667, 0.5371], ["Si", 0.3331, 0.0003, 0.5379], ["Si", 0.1668, 0.1671, 0.5378], ["Si", 0.3328, 0.4994, 0.5382], ["Si", 0.4998, 0.8334, 0.5373], ["Si", 0.4996, 0.3335, 0.5377], ["Si", 0.6668, 0.667, 0.5373], ["Si", 0.8332, 0.0001, 0.5378], ["Si", 0.6666, 0.1664, 0.5373], ["Si", 0.833, 0.5, 0.5374], ["Si", 1.0, 0.8332, 0.5371], ["Si", 0.9996, 0.3328, 0.5374], ["C", 0.1667, 0.5, 0.5239], ["C", 0.3333, 0.8333, 0.5239], ["C", 0.1667, 1.0, 0.5239], ["C", 0.3333, 0.3333, 0.5239], ["C", 0.5, 0.6667, 0.5239], ["C", 0.5, 0.1667, 0.5239], ["C", 0.6667, 0.5, 0.5239], ["C", 0.8333, 0.8333, 0.5239], ["C", 0.6667, 1.0, 0.5239], ["C", 0.8333, 0.3333, 0.5239], ["C", 0.0, 0.6667, 0.5239], ["C", 0.0, 0.1667, 0.5239], ["Si", 0.1667, 0.5, 0.483], ["Si", 0.3333, 0.8333, 0.483], ["Si", 0.1667, 1.0, 0.483], ["Si", 0.3333, 0.3333, 0.483], ["Si", 0.5, 0.6667, 0.483], ["Si", 0.5, 0.1667, 0.483], ["Si", 0.6667, 0.5, 0.483], ["Si", 0.8333, 0.8333, 0.483], ["Si", 0.6667, 1.0, 0.483], ["Si", 0.8333, 0.3333, 0.483], ["Si", 0.0, 0.6667, 0.483], ["Si", 0.0, 0.1667, 0.483], ["C", 0.1667, 0.6667, 0.4694], ["C", 0.3333, 0.0, 0.4694], ["C", 0.1667, 0.1667, 0.4694], ["C", 0.3333, 0.5, 0.4694], ["C", 0.5, 0.8333, 0.4694], ["C", 0.5, 0.3333, 0.4694], ["C", 0.6667, 0.6667, 0.4694], ["C", 0.8333, 0.0, 0.4694], ["C", 0.6667, 0.1667, 0.4694], ["C", 0.8333, 0.5, 0.4694], ["C", 0.0, 0.8333, 0.4694], ["C", 0.0, 0.3333, 0.4694], ["Si", 0.1667, 0.6667, 0.4286], ["Si", 0.3333, 0.0, 0.4286], ["Si", 0.1667, 0.1667, 0.4286], ["Si", 0.3333, 0.5, 0.4286], ["Si", 0.5, 0.8333, 0.4286], ["Si", 0.5, 0.3333, 0.4286], ["Si", 0.6667, 0.6667, 0.4286], ["Si", 0.8333, 0.0, 0.4286], ["Si", 0.6667, 0.1667, 0.4286], ["Si", 0.8333, 0.5, 0.4286], ["Si", 0.0, 0.8333, 0.4286], ["Si", 0.0, 0.3333, 0.4286], ["C", 1.0, 0.5, 0.4151], ["C", 0.1667, 0.8333, 0.4151], ["C", 0.0, 0.0, 0.4151], ["C", 0.1667, 0.3333, 0.4151], ["C", 0.3333, 0.6667, 0.4151], ["C", 0.3333, 0.1667, 0.4151], ["C", 0.5, 0.5, 0.4151], ["C", 0.6667, 0.8333, 0.4151], ["C", 0.5, 1.0, 0.4151], ["C", 0.6667, 0.3333, 0.4151], ["C", 0.8333, 0.6667, 0.4151], ["C", 0.8333, 0.1667, 0.4151], ["Si", 1.0, 0.5, 0.3743], ["Si", 0.1667, 0.8333, 0.3743], ["Si", 0.0, 0.0, 0.3743], ["Si", 0.1667, 0.3333, 0.3743], ["Si", 0.3333, 0.6667, 0.3743], ["Si", 0.3333, 0.1667, 0.3743], ["Si", 0.5, 0.5, 0.3743], ["Si", 0.6667, 0.8333, 0.3743], ["Si", 0.5, 1.0, 0.3743], ["Si", 0.6667, 0.3333, 0.3743], ["Si", 0.8333, 0.6667, 0.3743], ["Si", 0.8333, 0.1667, 0.3743], ["C", 0.1667, 0.6667, 0.3606], ["C", 0.3333, 0.0, 0.3606], ["C", 0.1667, 0.1667, 0.3606], ["C", 0.3333, 0.5, 0.3606], ["C", 0.5, 0.8333, 0.3606], ["C", 0.5, 0.3333, 0.3606], ["C", 0.6667, 0.6667, 0.3606], ["C", 0.8333, 0.0, 0.3606], ["C", 0.6667, 0.1667, 0.3606], ["C", 0.8333, 0.5, 0.3606], ["C", 0.0, 0.8333, 0.3606], ["C", 0.0, 0.3333, 0.3606], ["H", 0.1667, 0.6667, 0.3375], ["H", 0.3333, 0.0, 0.3375], ["H", 0.1667, 0.1667, 0.3375], ["H", 0.3333, 0.5, 0.3375], ["H", 0.5, 0.8333, 0.3375], ["H", 0.5, 0.3333, 0.3375], ["H", 0.6667, 0.6667, 0.3375], ["H", 0.8333, 0.0, 0.3375], ["H", 0.6667, 0.1667, 0.3375], ["H", 0.8333, 0.5, 0.3375], ["H", 0.0, 0.8333, 0.3375], ["H", 0.0, 0.3333, 0.3375], ["Si", 0.9988, 0.4954, 0.0002], ["Si", 0.1673, 0.8343, 0.0009], ["Si", 0.9934, 0.9934, 0.0005], ["Si", 0.1635, 0.3307, 0.9998], ["Si", 0.3352, 0.6686, 0.0005], ["Si", 0.3337, 0.1676, 0.9979], ["Si", 0.5009, 0.4987, 0.9979], ["Si", 0.6693, 0.8327, 0.9998], ["Si", 0.5034, 0.0011, 0.0008], ["Si", 0.6674, 0.3339, 0.0007], ["Si", 0.8372, 0.6631, 0.0007], ["Si", 0.8331, 0.1681, 0.0012], ["C", 0.1662, 0.6657, 0.0129], ["C", 0.3352, 0.0015, 0.0126], ["C", 0.1648, 0.1631, 0.0119], ["C", 0.333, 0.499, 0.0122], ["C", 0.5027, 0.8335, 0.0138], ["C", 0.4983, 0.3319, 0.0131], ["C", 0.6692, 0.6661, 0.0126], ["C", 0.8321, 0.0001, 0.0138], ["C", 0.6666, 0.1669, 0.0143], ["C", 0.835, 0.4981, 0.0144], ["C", 0.0004, 0.832, 0.0143], ["C", 0.0005, 0.3322, 0.0146], ["Si", 0.1661, 0.666, 0.0542], ["Si", 0.334, 0.001, 0.054], ["Si", 0.1664, 0.166, 0.0537], ["Si", 0.3333, 0.4996, 0.0537], ["Si", 0.5009, 0.8334, 0.0545], ["Si", 0.4992, 0.3328, 0.0538], ["Si", 0.667, 0.6664, 0.0538], ["Si", 0.8329, 0.9999, 0.0545], ["Si", 0.6665, 0.1667, 0.0547], ["Si", 0.8336, 0.4995, 0.0546], ["Si", 0.9997, 0.8329, 0.0547], ["Si", 0.0, 0.3332, 0.0547], ["C", 0.1667, 0.5, 0.0678], ["C", 0.3333, 0.8333, 0.0678], ["C", 0.1667, 1.0, 0.0678], ["C", 0.3333, 0.3333, 0.0678], ["C", 0.5, 0.6667, 0.0678], ["C", 0.5, 0.1667, 0.0678], ["C", 0.6667, 0.5, 0.0678], ["C", 0.8333, 0.8333, 0.0678], ["C", 0.6667, 1.0, 0.0678], ["C", 0.8333, 0.3333, 0.0678], ["C", 0.0, 0.6667, 0.0678], ["C", 0.0, 0.1667, 0.0678], ["Si", 0.1667, 0.5, 0.1087], ["Si", 0.3333, 0.8333, 0.1087], ["Si", 0.1667, 1.0, 0.1087], ["Si", 0.3333, 0.3333, 0.1087], ["Si", 0.5, 0.6667, 0.1087], ["Si", 0.5, 0.1667, 0.1087], ["Si", 0.6667, 0.5, 0.1087], ["Si", 0.8333, 0.8333, 0.1087], ["Si", 0.6667, 1.0, 0.1087], ["Si", 0.8333, 0.3333, 0.1087], ["Si", 0.0, 0.6667, 0.1087], ["Si", 0.0, 0.1667, 0.1087], ["C", 0.1667, 0.6667, 0.1223], ["C", 0.3333, 0.0, 0.1223], ["C", 0.1667, 0.1667, 0.1223], ["C", 0.3333, 0.5, 0.1223], ["C", 0.5, 0.8333, 0.1223], ["C", 0.5, 0.3333, 0.1223], ["C", 0.6667, 0.6667, 0.1223], ["C", 0.8333, 0.0, 0.1223], ["C", 0.6667, 0.1667, 0.1223], ["C", 0.8333, 0.5, 0.1223], ["C", 0.0, 0.8333, 0.1223], ["C", 0.0, 0.3333, 0.1223], ["Si", 0.1667, 0.6667, 0.1631], ["Si", 0.3333, 0.0, 0.1631], ["Si", 0.1667, 0.1667, 0.1631], ["Si", 0.3333, 0.5, 0.1631], ["Si", 0.5, 0.8333, 0.1631], ["Si", 0.5, 0.3333, 0.1631], ["Si", 0.6667, 0.6667, 0.1631], ["Si", 0.8333, 0.0, 0.1631], ["Si", 0.6667, 0.1667, 0.1631], ["Si", 0.8333, 0.5, 0.1631], ["Si", 0.0, 0.8333, 0.1631], ["Si", 0.0, 0.3333, 0.1631], ["C", 1.0, 0.5, 0.1766], ["C", 0.1667, 0.8333, 0.1766], ["C", 0.0, 0.0, 0.1766], ["C", 0.1667, 0.3333, 0.1766], ["C", 0.3333, 0.6667, 0.1766], ["C", 0.3333, 0.1667, 0.1766], ["C", 0.5, 0.5, 0.1766], ["C", 0.6667, 0.8333, 0.1766], ["C", 0.5, 1.0, 0.1766], ["C", 0.6667, 0.3333, 0.1766], ["C", 0.8333, 0.6667, 0.1766], ["C", 0.8333, 0.1667, 0.1766], ["Si", 1.0, 0.5, 0.2175], ["Si", 0.1667, 0.8333, 0.2175], ["Si", 0.0, 0.0, 0.2175], ["Si", 0.1667, 0.3333, 0.2175], ["Si", 0.3333, 0.6667, 0.2175], ["Si", 0.3333, 0.1667, 0.2175], ["Si", 0.5, 0.5, 0.2175], ["Si", 0.6667, 0.8333, 0.2175], ["Si", 0.5, 1.0, 0.2175], ["Si", 0.6667, 0.3333, 0.2175], ["Si", 0.8333, 0.6667, 0.2175], ["Si", 0.8333, 0.1667, 0.2175], ["C", 0.1667, 0.6667, 0.2311], ["C", 0.3333, 0.0, 0.2311], ["C", 0.1667, 0.1667, 0.2311], ["C", 0.3333, 0.5, 0.2311], ["C", 0.5, 0.8333, 0.2311], ["C", 0.5, 0.3333, 0.2311], ["C", 0.6667, 0.6667, 0.2311], ["C", 0.8333, 0.0, 0.2311], ["C", 0.6667, 0.1667, 0.2311], ["C", 0.8333, 0.5, 0.2311], ["C", 0.0, 0.8333, 0.2311], ["C", 0.0, 0.3333, 0.2311], ["H", 0.1667, 0.6667, 0.2542], ["H", 0.3333, 0.0, 0.2542], ["H", 0.1667, 0.1667, 0.2542], ["H", 0.3333, 0.5, 0.2542], ["H", 0.5, 0.8333, 0.2542], ["H", 0.5, 0.3333, 0.2542], ["H", 0.6667, 0.6667, 0.2542], ["H", 0.8333, 0.0, 0.2542], ["H", 0.6667, 0.1667, 0.2542], ["H", 0.8333, 0.5, 0.2542], ["H", 0.0, 0.8333, 0.2542], ["H", 0.0, 0.3333, 0.2542], ["Nb", 0.8211, 0.1209, 0.8851], ["O", 0.8324, 0.675, 0.6267], ["O", 0.3798, 0.4625, 0.8091], ["O", 0.1474, 0.8175, 0.6271], ["O", 0.3639, 0.6285, 0.7196], ["Nb", 0.0311, 0.8805, 0.6571], ["O", 0.0395, 0.9488, 0.9171], ["O", 0.9983, 0.4757, 0.9645], ["O", 0.7558, 0.3327, 0.8318], ["Nb", 0.9911, 0.2909, 0.658], ["O", 0.4694, 0.2805, 0.8489], ["O", 0.5972, 0.4495, 0.7994], ["O", 0.8466, 0.8214, 0.6731], ["O", 0.3025, 0.0496, 0.8989], ["Nb", 0.4577, 0.5408, 0.7054], ["O", 0.4678, 0.6698, 0.9159], ["O", 0.8523, 0.0503, 0.81], ["O", 0.3161, 0.3552, 0.904], ["O", 0.6724, 0.0867, 0.8607], ["O", 0.1647, 0.0207, 0.6785], ["O", 0.1045, 0.577, 0.7444], ["O", 0.1221, 0.4871, 0.6747], ["O", 0.6643, 0.3203, 0.6261], ["Nb", 0.5014, 0.8458, 0.6553], ["O", 0.0709, 0.8022, 0.8577], ["O", 0.8325, 0.1782, 0.9659], ["O", 0.8259, 0.2692, 0.9127], ["O", 0.0127, 0.5065, 0.6259], ["Nb", 0.8482, 0.2293, 0.8224], ["Mg", 0.6656, 0.4971, 0.9438], ["Nb", 0.2181, 0.0229, 0.754], ["Nb", 0.0023, 0.3323, 0.9394], ["O", 0.5186, 0.0043, 0.965], ["Nb", 0.5202, 0.4611, 0.8384], ["O", 0.0809, 0.7196, 0.9097], ["Nb", 0.6466, 0.1941, 0.6571], ["O", 0.5092, 0.4984, 0.9635], ["O", 0.3473, 0.944, 0.8473], ["Mg", 0.3359, 0.2113, 0.6675], ["O", 0.418, 0.5502, 0.8582], ["Mg", 0.7904, 0.5164, 0.8169], ["O", 0.515, 0.0025, 0.6272], ["Mg", 0.3773, 0.6445, 0.8222], ["O", 0.0615, 0.0258, 0.7408], ["O", 0.1343, 0.3173, 0.6282], ["Mg", 0.5405, 0.1395, 0.8387], ["O", 0.3284, 0.6923, 0.6269], ["Mg", 0.6693, 0.1856, 0.943], ["O", 0.6443, 0.1014, 0.8011], ["Nb", 0.0825, 0.4113, 0.7587], ["Nb", 0.6847, 0.9546, 0.787], ["O", 0.9627, 0.6748, 0.8039], ["O", 0.5138, 0.2035, 0.6783], ["O", 0.2305, 0.6917, 0.8119], ["O", 0.6335, 0.5386, 0.6841], ["Mg", 0.8648, 0.7744, 0.8742], ["Nb", 0.1453, 0.6478, 0.6539], ["O", 0.677, 0.3402, 0.966], ["Nb", 0.2553, 0.8548, 0.8815], ["O", 0.3523, 0.6982, 0.9654], ["O", 0.962, 0.2656, 0.7366], ["Mg", 0.2512, 0.7288, 0.7192], ["Nb", 0.4921, 0.8371, 0.9396], ["O", 0.2632, 0.9074, 0.7338], ["O", 0.3349, 0.1756, 0.6275], ["O", 0.624, 0.0059, 0.6756], ["O", 0.394, 0.8809, 0.9134], ["O", 0.3273, 0.1676, 0.9618], ["O", 0.9573, 0.2461, 0.8569], ["O", 0.1308, 0.4555, 0.911], ["O", 0.645, 0.8191, 0.6275], ["O", 0.6806, 0.9786, 0.9202], ["O", 0.835, 0.9465, 0.8837], ["O", 0.9831, 0.3609, 0.7963], ["O", 0.5421, 0.5282, 0.7427], ["O", 0.0082, 0.987, 0.6262], ["O", 0.5487, 0.3093, 0.918], ["O", 0.5312, 0.6984, 0.674], ["Nb", 0.4335, 0.4081, 0.7723], ["O", 0.5301, 0.5193, 0.6273], ["Nb", 0.6786, 0.6578, 0.6535], ["O", 0.3306, 0.3654, 0.692], ["O", 0.0418, 0.7095, 0.6755], ["Nb", 0.3192, 0.5399, 0.8938], ["O", 0.9658, 0.1422, 0.9211], ["O", 0.8268, 0.3074, 0.6741], ["O", 0.8526, 0.6519, 0.9652], ["O", 0.1411, 0.3221, 0.9644], ["Mg", 0.9164, 0.0716, 0.7233], ["Nb", 0.0127, 0.7892, 0.9375], ["O", 0.8, 0.7369, 0.9187], ["O", 0.3265, 0.7874, 0.6766], ["O", 0.7142, 0.5955, 0.8499], ["Nb", 0.8413, 0.9341, 0.9307], ["O", 0.1954, 0.956, 0.7928], ["O", 0.8337, 0.178, 0.6277], ["O", 0.5535, 0.7767, 0.8014], ["O", 0.9781, 0.1573, 0.6824], ["O", 0.9586, 0.9564, 0.9656], ["O", 0.7411, 0.9618, 0.7499], ["Nb", 0.1398, 0.7947, 0.8179], ["O", 0.3781, 0.2181, 0.761], ["Nb", 0.3556, 0.2156, 0.921], ["O", 0.2552, 0.3983, 0.7607], ["O", 0.6715, 0.8411, 0.9635], ["O", 0.2769, 0.6839, 0.8754], ["O", 0.16, 0.84, 0.9655]]}, "definitions": "The barrier for holes is the channel's valence edge less the insulator's, and that for electrons is the insulator's conduction edge less the channel's. By our own rule, the glass's valence edge passes over one filled level for every 20 anions, which in oxides usually puts it 0.2 to 0.7 eV under the highest, and with nitrogen can put it further. Its conduction edge passes over up to as many empty levels that are spread over fewer than ten atoms.", "run_times": ["r²SCAN and HSE06 on the channel's crystal (8 atoms): 8 s on 16 vCPUs (Intel Xeon).", "melt, quench and vibrations of the glass with PET-MAD, 6 runs (104 atoms): 2,151 to 2,569 s each on 4 vCPUs (AMD EPYC).", "r²SCAN relaxation of the glass in the DFT code, 6 runs (104 atoms): 253 to 961 s each on 16 vCPUs (AMD EPYC, Intel Xeon).", "levels of the glass in the DFT code, once with HSE06 and twice with dielectric-dependent PBE0, 6 runs (104 atoms): 271 to 392 s each on 16 vCPUs (AMD EPYC).", "melt and quench of the insulator on the channel with PET-MAD, 10 runs (275 atoms): 616 to 1,737 s each on 16 vCPUs (AMD EPYC, Intel Xeon).", "r²SCAN relaxation of the stack in the DFT code, 10 runs (371 atoms): 213 to 599 s each on 16 vCPUs (AMD EPYC, Intel Xeon)."]}